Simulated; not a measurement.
{"title": "Si (adatom) + In (top layer) → Si (top layer) + In (adatom), on InP(110), with its path", "sort": "an adatom's exchange into the top layer", "process": "epitaxy on InP from the vapour, or its doping, pretreatment or contamination", "equation": "Si (adatom) + In (top layer) → Si (top layer) + In (adatom)", "surface": "InP(110): unreconstructed, and the face of cleavage rather than the usual one of growth. It is clean. Before the step it holds one adatom, in the lowest place that was found outside the top layer. The displaced atom ends wherever the lowest path that was found leaves it, which needn't be its own lowest place.", "series": [{"series": "an adatom's exchange into the top layer, as the dopant changes (its sublattice: cation sites; crystal: InP; face: (110); cover: none)", "what_changes": "the dopant", "here": "Si"}, {"series": "an adatom's exchange into the top layer, as the crystal changes (dopant: Si; its sublattice: cation sites; face: (110); cover: none)", "what_changes": "the crystal", "here": "InP"}], "method": {"slab": "The slab has 5 atomic layers, and was built at the bulk's r²SCAN+rVV10 lattice constants. Its lowest layer is held, as is the underside's ending of H. The top's reconstruction and cover were chosen, and weren't tested against others. For this record DFT relaxed all but the 24 held atoms of the slab's 73 (In₃₀SiP₃₀H₁₂), in a periodic cell of 12.49 by 11.77 Å at 90° (1.47 nm²) that is 25 Å high.", "dft": "Plane-wave PAW DFT in our DFT code, with a cutoff of 510 eV (around which the plane waves fade out), a 2×2 mesh of k-points shifted from Γ by 0.5 and 0.5 of a step, Gaussian smearing of 0.02 eV and a dipole correction. Structures were converged on r²SCAN+rVV10's own forces, to 0.03 eV/Å unless a doubt says otherwise, by our optimiser, in which a learned potential only chooses the next point. Each energy is then a single point with a search for lower electronic states, magnetic ones included. The values in HSE06-D3(BJ), rev-vdW-DF2 and RPBE are such single points on r²SCAN+rVV10's structures, and not those methods' own minima or saddles. RPBE has no dispersion term, so can put a state that dispersion binds, as it does a large adsorbed molecule, far too high.", "search": "Paths were searched with the potential PET-MAD (PET-MAD-S 1.6, learned from r²SCAN without spin), with D3(BJ) added. It relaxed 32 chains of images to 8 given ends, and found 32 paths, repeats included. 3 of the lowest paths were then tried in DFT. The record gives one that runs downhill from the gas if there is one, and otherwise the lowest, preferring those without side reactions. Each saddle has a negative curvature in DFT, and was followed down on both sides. A lower path, or another reaction altogether, may exist.", "zero_point_terms": "They are harmonic, from the vibrations of 6 atoms at and around the reacting bonds, with all the others held. Each is for r²SCAN+rVV10's own states, and needn't suit a method whose value is between others.", "warnings": "The optimiser's points go through the program's interface for dynamics, which can warn of a trajectory's energy whenever the search jumps to an unrelated structure. A real change of electronic state at a given structure shows against its single point, and is then listed as a doubt."}, "known_errors": ["This sort of step hasn't been checked against measurements. Where 17 of our saddles' energies from the gas were set against experiments, mostly for small molecules on silicon and metals, r²SCAN+rVV10 was off by 0.38 eV on average (70% of their mean size), and too low in 16. On the same structures the error was 0.30 eV (55%) in rev-vdW-DF2, 0.28 eV (51%) in RPBE.", "In 94 random steps of this kind, a second search with two to four times the tries found a path more than 0.1 eV lower, or one with no barrier, in 6, where barriers averaged 1.0 eV. Six slower ones hadn't ended, and neither search can find a mechanism that wasn't among its routes.", "On our structures, mostly of non-metals, VASP's single points repeated 133 of r²SCAN+rVV10's barriers to 0.008 eV on average (1% of their mean size), and 159 reaction energies to 0.012 eV (1%). A finer k-mesh moved such values by under 0.01 eV on average (under 1%), and by 0.17 eV at most.", "Energies are electronic ones, extrapolated to no smearing, with no zero-point, thermal or entropy terms and no spin–orbit coupling. They hold for this slab and coverage, and the slab's size wasn't varied for this case."], "reacting_bonds": {"site_and_mechanism": "the Si adatom takes a top In atom's place, and pushes it out onto the surface"}, "outcome": "Two saddles were found on the path.", "values": [{"quantity": "barrier", "definition": "The energy of saddle 2 less that of the surface before the step. It's the path's largest rise from a minimum to a later saddle.", "eV": {"r²SCAN+rVV10": 0.49, "HSE06-D3(BJ)": 0.52, "rev-vdW-DF2": 0.23, "RPBE": 0.26}, "agreement": "The slab's 3 methods with dispersion span 0.29 eV, or 59% of r²SCAN+rVV10's value.", "zero_point_term_to_add_eV": {"r²SCAN+rVV10": -0.01}}, {"quantity": "reverse barrier", "definition": "The energy of saddle 2 less that of the path's end. It's the largest such rise on the way back from the path's end.", "eV": {"r²SCAN+rVV10": 1.74, "HSE06-D3(BJ)": 1.75, "rev-vdW-DF2": 1.64, "RPBE": 1.71}, "agreement": "The slab's 3 methods with dispersion span 0.11 eV, or 6% of r²SCAN+rVV10's value.", "zero_point_term_to_add_eV": {"r²SCAN+rVV10": -0.02}}, {"quantity": "reaction energy", "definition": "The energy of the path's end less that of the surface before the step. It's negative where the step releases energy. The product is the minimum in which this path ends, and may not be the lowest.", "eV": {"r²SCAN+rVV10": -1.24, "HSE06-D3(BJ)": -1.22, "rev-vdW-DF2": -1.41, "RPBE": -1.45}, "agreement": "The slab's 3 methods with dispersion agree on the sign, and span 0.19 eV, or 15% of r²SCAN+rVV10's value. RPBE, without dispersion, has the same sign as r²SCAN+rVV10.", "zero_point_term_to_add_eV": {"r²SCAN+rVV10": 0.01}}], "rate_constants": {"about": "log₁₀ of rates in s⁻¹ over one saddle at one site, by harmonic transition-state theory. Each takes its method's energies, and r²SCAN+rVV10's quantum vibrations of the atoms that the zero-point terms cover, with those under 50 cm⁻¹ raised to that. The spread is that of the methods with dispersion. It isn't the whole error, since tunnelling, other paths, anharmonic motion and the other atoms' entropy are left out. None is given where a barrier is too low for the theory, or from a molecule that the method binds by under 3kT. They haven't been checked against measurements, and aren't rates of growth or etching.", "tables": [{"of": "From the surface before the step over saddle 2.", "rates": [{"celsius": 400, "log10_per_second": {"r²SCAN+rVV10": 8.9, "HSE06-D3(BJ)": 8.7, "rev-vdW-DF2": 10.9, "RPBE": 10.6}, "spread_in_decades": 2.2}, {"celsius": 550, "log10_per_second": {"r²SCAN+rVV10": 9.6, "HSE06-D3(BJ)": 9.4, "rev-vdW-DF2": 11.2, "RPBE": 11.0}, "spread_in_decades": 1.8}, {"celsius": 700, "log10_per_second": {"r²SCAN+rVV10": 10.1, "HSE06-D3(BJ)": 9.9, "rev-vdW-DF2": 11.4, "RPBE": 11.2}, "spread_in_decades": 1.5}]}, {"of": "Backwards from the path's end over saddle 2.", "rates": [{"celsius": 400, "log10_per_second": {"r²SCAN+rVV10": 0.1, "HSE06-D3(BJ)": 0.1, "rev-vdW-DF2": 0.8, "RPBE": 0.3}, "spread_in_decades": 0.7}, {"celsius": 550, "log10_per_second": {"r²SCAN+rVV10": 2.5, "HSE06-D3(BJ)": 2.4, "rev-vdW-DF2": 3.1, "RPBE": 2.6}, "spread_in_decades": 0.7}, {"celsius": 700, "log10_per_second": {"r²SCAN+rVV10": 4.1, "HSE06-D3(BJ)": 4.1, "rev-vdW-DF2": 4.6, "RPBE": 4.2}, "spread_in_decades": 0.5}]}]}, "states": {"about": "All of these are r²SCAN+rVV10's, unless a key names another method. An atom's number is its place in the cell, and a bonded neighbour is any atom within about 1.3 times the sum of the covalent radii, which at a saddle can be a mere contact. Energies count from the surface before the step, with any arriving gas far away. An imaginary wavenumber is from DFT's curvature along a direction that the optimiser's model gave, so its size is a lower limit. Atoms' moments are Hirshfeld's. A slab's gap and edges are those of the whole thin slab at its k-points, surface states and underside included, so they aren't the material's own. Those points omit Γ, so they can overstate even the slab's gap, and serve only to compare states. The dipole is the whole cell's, and is positive where its positive end is on top.", "in_order": [{"state": "the surface before the step", "is": "a minimum", "energy_eV": 0.0, "bonded_neighbours_Å": {"In9": "P6 2.50, P21 2.54, P5 2.67, Si73 2.64", "Si73": "P5 2.23, In9 2.64, In8 2.65"}, "bader_charges_e": {"In9": 0.8, "Si73": 0.37}, "gap_eV": {"r²SCAN+rVV10": 1.07, "HSE06-D3(BJ)": 1.52}, "band_edges_from_the_vacuum_eV": {"r²SCAN+rVV10": {"highest_filled": -5.15, "lowest_empty": -4.08}, "HSE06-D3(BJ)": {"highest_filled": -5.3, "lowest_empty": -3.78}}, "dipole_e_Å": 0.02}, {"state": "the path's start", "is": "a minimum", "energy_eV": 0.0}, {"state": "saddle 1", "is": "a saddle", "energy_eV": 0.31, "imaginary_wavenumber_per_cm": 91, "bonded_neighbours_Å": {"In9": "P6 2.45, P21 2.73, P5 3.06, Si73 2.49", "Si73": "P5 2.28, In9 2.49, In8 2.99"}, "bader_charges_e": {"In9": 0.6, "Si73": 0.47}, "gap_eV": {"r²SCAN+rVV10": 1.43, "HSE06-D3(BJ)": 1.85}, "dipole_e_Å": 0.0}, {"state": "intermediate 1", "is": "a minimum", "energy_eV": 0.04, "other_bonds_since_the_reactants": "P21–Si73 formed, and In8–Si73 and In9–P21 parted"}, {"state": "saddle 2", "is": "a saddle", "energy_eV": 0.49, "imaginary_wavenumber_per_cm": 68, "bonded_neighbours_Å": {"In9": "P6 2.63, Si73 2.70", "Si73": "P5 2.22, P21 2.31, In9 2.70, In8 3.24, In23 3.25"}, "bader_charges_e": {"In9": 0.51, "Si73": 0.9}, "moments_muB": {"cell": 0.0, "In9": -0.24, "Si73": 0.17}, "gap_eV": {"r²SCAN+rVV10": 0.74, "HSE06-D3(BJ)": 1.01}, "dipole_e_Å": 0.02, "other_bonds_since_the_reactants": "P21–Si73 and In23–Si73 formed, and P5–In9, In8–Si73 and In9–P21 parted"}, {"state": "the path's end", "is": "a minimum", "energy_eV": -1.24, "bonded_neighbours_Å": {"In9": "Si73 2.80, P12 2.93, In7 3.02", "Si73": "P6 2.26, P21 2.30, P5 2.31, In9 2.80"}, "bader_charges_e": {"In9": 0.43, "Si73": 1.25}, "gap_eV": {"r²SCAN+rVV10": 1.44, "HSE06-D3(BJ)": 1.75}, "dipole_e_Å": 0.13, "other_bonds_since_the_reactants": "P6–Si73, In7–In9, In9–P12 and P21–Si73 formed, and P5–In9, P6–In9, In8–Si73 and In9–P21 parted"}]}, "structures": {"about": "Positions in Å of the reacting groups and the atoms that hold them, with the vacuum along +z. The slab is periodic in its plane, so two bonded atoms may be printed a cell apart. The minima and saddles are r²SCAN+rVV10's.", "the path's start": "P5 6.22 4.21 15.64; P6 10.40 4.14 16.04; In7 12.47 5.40 15.40; In8 4.00 5.67 15.59; In9 8.46 5.66 15.59; P12 10.42 10.01 15.97; P21 8.34 7.28 13.64; In23 6.24 8.73 13.73; Si73 6.24 6.00 16.97", "saddle 1": "P5 6.22 4.29 15.81; P6 10.66 3.94 16.02; In7 12.58 5.37 15.31; In8 4.03 5.38 15.24; In9 8.94 5.68 16.00; P12 10.39 10.03 15.97; P21 8.30 7.17 13.80; In23 6.26 8.73 13.79; Si73 6.60 6.47 16.32", "saddle 2": "P5 6.44 4.39 15.77; P6 10.65 4.07 16.09; In7 12.68 5.29 15.37; In8 4.20 5.44 15.29; In9 9.71 6.43 16.78; P12 10.39 10.01 15.96; P21 8.24 7.17 13.69; In23 6.24 8.81 13.67; Si73 7.26 6.45 15.66", "the path's end": "P5 6.54 4.48 15.91; P6 10.12 4.32 15.72; In7 12.40 5.59 15.65; In8 4.23 5.46 15.41; In9 10.28 7.29 16.97; P12 10.36 9.99 15.85; P21 8.32 7.13 13.67; In23 6.27 8.69 13.75; Si73 8.41 5.78 15.53"}, "run_times": ["relaxations with the learned potential PET-MAD and D3(BJ), 5 runs (73 atoms): 33 to 75 s each on 8 vCPUs (AMD EPYC, Intel Xeon).", "r²SCAN+rVV10 relaxation in our DFT code, with the learned potential PET-MAD choosing the steps, 5 runs (73 atoms): 65 to 105 s each on 16 vCPUs (AMD EPYC).", "r²SCAN+rVV10 single point in our DFT code, with a search for lower electronic states, 15 runs (73 atoms): 75 to 374 s each on 16 vCPUs (AMD EPYC, Intel Xeon).", "search for the step's paths with the learned potential PET-MAD and D3(BJ) (73 atoms): 1,649 s on 16 vCPUs (AMD EPYC).", "r²SCAN+rVV10 search for saddles and their ends in our DFT code, with the learned potential PET-MAD choosing the steps, 2 runs (73 atoms): 1,407 to 5,276 s each on 16 vCPUs (AMD EPYC).", "rev-vdW-DF2 single point in our DFT code, with a search for lower electronic states (73 atoms): 117 s on 16 vCPUs (AMD EPYC).", "RPBE single point in our DFT code, with a search for lower electronic states (73 atoms): 102 s on 16 vCPUs (AMD EPYC).", "HSE06-D3(BJ) single point in our DFT code, with a search for lower electronic states (73 atoms): 18 s on one H200.", "rev-vdW-DF2 single points on 3 structures in our DFT code, with a search for lower electronic states (73 atoms): 293 s on 16 vCPUs (AMD EPYC).", "RPBE single points on 3 structures in our DFT code, with a search for lower electronic states (73 atoms): 253 s on 16 vCPUs (AMD EPYC).", "HSE06-D3(BJ) single points on 3 structures in our DFT code, with a search for lower electronic states (73 atoms): 72 s on one H200.", "r²SCAN+rVV10 force constants by finite differences in our DFT code, 4 runs (73 atoms): 414 to 2,783 s each on 16 vCPUs (AMD EPYC)."]}